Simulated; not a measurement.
{"formula": "C28H14I2N4S12", "space_group": "P-1", "property": "Bader charges", "method": {"name": "r²SCAN+rVV10, with Bader's analysis of the density", "program": "our DFT code", "known_error": "In our tests on over 100 crystals, our DFT code's and VASP's mean charges of an element differed by 0.01 e in the median, and by about 0.3 e at most, in perchlorates, where our DFT code's match a calculation with all the electrons."}, "notes": ["Sites are numbered by element in the order of the structure's list, and are given only where an element's atoms differ by 0.05 e or more.", "A Bader charge is not an oxidation state: in a salt it's usually smaller, and in an alloy it also counts how the atoms share the space.", "Our own script averages the atoms' charges, and gives any maximum of the density on a bond between two like atoms of a non-metal or metalloid to those atoms.", "Electrons between the atoms, as in an electride, count as an atom's unless the density has a maximum there.", "The values leave out spin–orbit coupling.", "The remaining notes are on the crystal's structure and ground state.", "Without a U, r²SCAN+rVV10 can turn an insulating salt or complex with moments into a metal.", "r²SCAN+rVV10 can give a metal moments that are too large, or that the real one lacks, and can choose the wrong order."], "caution": "The crystal's structure or ground state is in some doubt; see the notes after the results.", "structure": {"cell": {"a": 8.109, "b": 8.36, "c": 12.472, "alpha": 81.88, "beta": 82.77, "gamma": 80.78}, "sites": [["C", "2i", 0.0104, 0.0708, 0.39], ["C", "2i", 0.0205, 0.1422, 0.2786], ["C", "2i", 0.0837, 0.891, 0.7942], ["C", "2i", 0.0971, 0.0467, 0.5711], ["C", "2i", 0.1078, 0.1155, 0.4644], ["C", "2i", 0.1394, 0.246, 0.2379], ["C", "2i", 0.1991, 0.3072, 0.9173], ["C", "2i", 0.2264, 0.4695, 0.9477], ["C", "2i", 0.2375, 0.4699, 0.7094], ["C", "2i", 0.3403, 0.6474, 0.5348], ["C", "2i", 0.3507, 0.5532, 0.7408], ["C", "2i", 0.35, 0.828, 0.2279], ["C", "2i", 0.364, 0.7241, 0.4307], ["C", "2i", 0.4599, 0.9112, 0.2604], ["H", "2i", 0.0999, 0.2555, 0.9726], ["H", "2i", 0.1167, 0.5627, 0.9372], ["H", "2i", 0.1698, 0.085, 0.6276], ["H", "2i", 0.1906, 0.2064, 0.4369], ["H", "2i", 0.2539, 0.4547, 0.0324], ["H", "2i", 0.3133, 0.2187, 0.9201], ["H", "2i", 0.4748, -0.0026, 0.7904], ["N", "2i", 0.1718, 0.9191, 0.8538], ["N", "2i", 0.2419, 0.3296, 0.2075], ["S", "2i", 0.1234, 0.3253, 0.7848], ["S", "2i", 0.2004, 0.5072, 0.5724], ["S", "2i", 0.2617, 0.6861, 0.3241], ["S", "2i", 0.4087, 0.5448, 0.8712], ["S", "2i", 0.4445, 0.6872, 0.6396], ["S", "2i", 0.4986, 0.8698, 0.3953], ["I", "2i", 0.2808, 0.8607, 0.0704]], "relaxed_in": "r²SCAN+rVV10", "starting_structure": "a measured one from the Crystallography Open Database"}, "values": {"mean_charges_e": {"C": 0.0, "H": 0.09, "N": -1.31, "S": 0.28, "I": 0.3}, "charges_of_unlike_sites_e": {"C1": 0.02, "C2": 0.22, "C3": 0.9, "C4": -0.03, "C5": -0.03, "C6": 0.9, "C7": -0.08, "C8": -0.1, "C9": -0.32, "C10": -0.31, "C11": -0.29, "C12": -0.39, "C13": -0.31, "C14": -0.16, "H1": 0.07, "H2": 0.05, "H3": 0.06, "H4": 0.06, "H5": 0.13, "H6": 0.08, "H7": 0.16, "S1": 0.2, "S2": 0.3, "S3": 0.35, "S4": 0.24, "S5": 0.31, "S6": 0.31}, "mean_basin_volumes_Å3": {"C": 9.9, "H": 6.2, "N": 21.5, "S": 23.7, "I": 42.4}}, "ground_state": {"method": "r²SCAN+rVV10", "program": "our DFT code", "energy_above_hull_meV_per_atom": 378, "magnetic_order": "ferromagnetic", "kind_of_order_is_decided_in_this_method": false}, "notes_on_the_results": {"notes": ["The remaining notes are on the crystal's structure and ground state.", "The magnetic order is undecided, since a rougher run with opposed spins, which are slight within the atomic spheres, ended near or below parallel spins and wasn't followed up.", "The ground state's Fermi level lies about 0.7 eV above a gap of about 0.3 eV, with 4 electrons between them for every 60 atoms, and about 0.2 eV below a gap of about 1.4 eV, with 2 holes between them for every 60 atoms."]}, "run_times": {"this_property": ["Our DFT code, r²SCAN+rVV10 single point with Bader charges (60 atoms, 108 k-points, spin-polarised): 6.5 min on 16 vCPUs (Intel Xeon)."]}}